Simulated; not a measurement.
{"formula": "AgBi2S4", "space_group": "Fd-3m", "property": "Bader charges", "method": {"name": "r²SCAN+rVV10, with Bader's analysis of the density", "program": "our DFT code", "known_error": "In our tests on over 100 crystals, our DFT code's and VASP's mean charges of an element differed by 0.01 e in the median, and by about 0.3 e at most, in perchlorates, where our DFT code's match a calculation with all the electrons."}, "notes": ["A Bader charge is not an oxidation state: in a salt it's usually smaller, and in an alloy it also counts how the atoms share the space.", "Our own script averages the atoms' charges, and gives any maximum of the density on a bond between two like atoms of a non-metal or metalloid to those atoms.", "Electrons between the atoms, as in an electride, count as an atom's unless the density has a maximum there.", "The values leave out spin–orbit coupling."], "values": {"mean_charges_e": {"Ag": 0.53, "Bi": 1.37, "S": -0.82}, "mean_basin_volumes_Å3": {"Ag": 22.1, "Bi": 21.3, "S": 28.4}}, "structure": {"origin_choice": 2, "cell": {"a": 11.255}, "sites": [["Ag", "8a", 0.125, 0.125, 0.125], ["Bi", "16d", 0.5, 0.5, 0.5], ["S", "32e", 0.252, 0.252, 0.252]], "relaxed_in": "r²SCAN+rVV10", "starting_structure": "a calculated one from the Alexandria database"}, "ground_state": {"method": "r²SCAN+rVV10", "program": "our DFT code", "energy_above_hull_meV_per_atom": 101, "magnetic_order": "none"}, "run_times": {"this_property": ["Our DFT code, r²SCAN+rVV10 single point with Bader charges (14 atoms, 7×7×7 k-mesh): 21 s on 4 vCPUs (AMD EPYC)."]}}